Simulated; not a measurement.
{"formula": "Zr4MnPd", "space_group": "P4/mcc", "property": "altermagnetism and spin splitting", "method": {"name": "r²SCAN", "program": "dft", "known_error": "Its classing of a given order agreed with a second analysis for all 137 antiferromagnets in our tests, so it is as sure as the calculated order and structure."}, "notes": ["The remaining notes are on the crystal's structure and ground state.", "r²SCAN can give a metal moments that are too large, or that the real one lacks, and can choose the wrong order."], "values": {"is_altermagnet": false, "largest_spin_moment_within_a_sphere_μB": 3.16}, "structure": {"cell": {"a": 6.703, "c": 5.367}, "sites": [["Zr", "8m", 0.1575, 0.3365, 0], ["Mn", "2a", 0, 0, 0.25], ["Pd", "2c", 0.5, 0.5, 0.25]], "relaxed_in": "r²SCAN", "starting_structure": "a calculated one from the Alexandria database"}, "ground_state": {"method": "r²SCAN", "program": "dft", "energy_above_hull_meV_per_atom": 54, "magnetic_order": "antiferromagnetic"}, "notes_on_the_results": {"notes": ["In the calculated order, spins are opposed in all of the Mn–Mn pairs at 2.68 Å. The real crystal's pattern can be another.", "It isn't an altermagnet, since a translation takes one spin's atoms to the other's, which makes the two spins' bands the same at every k-point. None of the orders that were searched is one."]}}